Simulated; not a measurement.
{"formula": "Rb2TeBr6", "space_group": "Fm-3m", "property": "relaxed structure and ground state", "method": {"name": "HSEsol", "program": "dft", "in_general": "The crystal is relaxed with density functional theory in a plane-wave PAW code, using HSEsol, a hybrid of PBEsol with a quarter of exact exchange at short range, with spin. DFT starts from a learned potential's guess (PET-MAD or PET-OMat) where that lies near the starting structure, and from the starting structure too where the guess goes far. A few collinear magnetic orders are tried wherever a moment survives, and the relaxation keeps the starting symmetry unless such an order lowers it. All this is at 0 K, for perfectly ordered crystals, without zero-point energy, spin–orbit coupling, a Hubbard U or long-range dispersion forces. Here r²SCAN relaxes each crystal first and searches its magnetic orders. HSEsol then relaxes it again on a coarser k-mesh, and its energy is corrected to the usual mesh by the change that r²SCAN shows between the two. In HSE06, where we tested it, that leaves an error of about 2 meV per atom in an insulator, and up to 20 in a metal. Where both functionals give a crystal no moments and a gap of over 0.15 eV, and r²SCAN shows that the coarser mesh displaces its structure, that is corrected in the same way.", "caveats": ["HSEsol keeps HSE06's screening length, which HSE06's authors chose partly by its agreement with 13 solids' measured band gaps, and this crystal may have been among them."]}, "structure": {"cell": {"a": 10.714}, "sites": [["Rb", "8c", 0.25, 0.25, 0.25], ["Te", "4a", 0, 0, 0], ["Br", "24e", 0.2502, 0, 0]], "relaxed_in": "HSEsol", "starting_structure": "a calculated one from the Materials Project", "before_relaxation": {"space_group": "Fm-3m", "cell": {"a": 11.128}, "sites": [["Rb", "8c", 0.25, 0.25, 0.25], ["Te", "4a", 0, 0, 0], ["Br", "24e", 0.2457, 0, 0]]}}, "values": {"volume_Å3_per_atom": 34.17, "density_g_per_cm3": 4.2, "formation_energy_eV_per_atom": -1.121, "band_gap_eV": 2.47, "least_direct_gap_eV": 2.79, "magnetic_order": "none"}, "notes_on_the_results": {"notes": ["Relaxed Rb₂TeBr₆: space group Fm-3m, 9 atoms in the primitive cell, 34.17 Å³ per atom, 4.20 g/cm³", "Neighbours: Rb has 12 Br at 3.79 Å [RbBr₁₂ cuboctahedron]. Te has 6 Br at 2.68 Å [TeBr₆ octahedron]. Br has 1 Te at 2.68 Å and 4 Rb at 3.79 Å.", "Formation energy: −1.121 eV per atom, from bcc Rb (space group Im-3m), trigonal Te (space group P3_121) and solid Br₂ (space group Cmce).", "Magnetism: no moments.", "r²SCAN had relaxed the crystal to 35.71 Å³ per atom.", "Band gap (HSEsol): 2.47 eV, indirect, from W to L. The least direct gap is 2.79 eV, at L. On this structure r²SCAN's gap is 2.12 eV, and its least direct gap is 2.42 eV."]}, "run_times": {"this_calculation": ["The learned potential PET-MAD, first guess at the structure, which DFT may not use (9 atoms): 13 s on 4 vCPUs (AMD EPYC).", "r²SCAN single point, 3 runs (9 atoms): from 4 s (16 k-points) to 6 s (5×5×5 k-mesh) on 4 vCPUs, summing to 15 s.", "r²SCAN relaxation, 2 runs (9 atoms): 5 s (5×5×5 k-mesh, 2 steps) and 7 s (3×3×3 k-mesh, 5 steps) on 4 vCPUs (AMD EPYC).", "HSEsol relaxation (9 atoms, 16 k-points, 4 steps): 29 s on 16 vCPUs (AMD EPYC).", "r²SCAN single point with band energies, 2 runs (9 atoms, 3×3×3 k-mesh): 6 s (bands at 13 k-points) and 7 s (bands at 22 k-points) on 4 vCPUs (Intel Xeon).", "HSEsol single point with band energies (9 atoms, 3×3×3 k-mesh, bands at 2 k-points): 15 s on 16 vCPUs (AMD EPYC).", "Together these used 15 vCPU-minutes."]}}